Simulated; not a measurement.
{"formula": "PtAuZn2", "space_group": "Pmm2", "property": "plasma frequency and Fermi velocity", "method": {"name": "r²SCAN", "program": "The DFT code and BoltzTraP2 26.3.1", "known_error": "In our tests on 28 metals, its plasma frequencies missed the measured ones by 13% in the median and were mostly too high, most of all in the magnets Fe and FeSn, at 1.7 and 2.6 times the measured."}, "notes": ["BoltzTraP2 interpolated the bands from 1356 irreducible k-points. The sums over the Fermi surface are at 300 K, without spin–orbit coupling. The plasma frequency is Drude's, unscreened. All electrons are taken to have one mean free path λ, which isn't calculated. Correlations that make electrons heavier are left out."], "caution": "The crystal's structure or ground state is in some doubt; see the notes after the results.", "values": {"plasma_frequency_eV": 7.89, "rms_fermi_velocity_1e5_m_per_s": 11.9, "resistivity_times_mean_free_path_1e-16_ohm_m2": 9.61, "lowest_plasma_frequency_eV": 5.88, "highest_plasma_frequency_eV": 8.87, "resistivity_times_mean_free_path_along_best_axis_1e-16_ohm_m2": 7.65, "resistivity_times_mean_free_path_along_worst_axis_1e-16_ohm_m2": 17.3}, "structure": {"cell": {"a": 2.848, "b": 4.531, "c": 4.607}, "sites": [["Pt", "1a", 0, 0, 0], ["Au", "1b", 0, 0.5, 0.4266], ["Zn", "1c", 0.5, 0, 0.5063], ["Zn", "1d", 0.5, 0.5, 0.9267]], "relaxed_in": "r²SCAN", "starting_structure": "a calculated one from the Alexandria database"}, "ground_state": {"method": "r²SCAN", "program": "dft", "energy_above_hull_meV_per_atom": 30, "magnetic_order": "none"}, "notes_on_the_results": {"notes": ["The plasma frequency is 8.87 eV along b, 8.58 along c and 5.88 along a, with a root mean square of 7.89. On their own k-mesh, these sums have 0.25 states per eV and atom at the Fermi level.", "The resistivity times λ is 7.65 × 10⁻¹⁶ Ω m² along b, 8.07 along c and 17.3 along a, with a harmonic mean of 9.61.", "The remaining notes are on the crystal's structure and ground state.", "Another structure of this formula, one from Alexandria in space group P4/mmm, lies 14 meV per atom below the crystal."]}, "run_times": {"this_property": ["r²SCAN single point with band energies, 4 runs (4 atoms, 720 k-points): from 23 s (bands at 208 k-points) to 39 s (bands at 320 k-points) on 4 vCPUs (Intel Xeon), summing to 2.0 min.", "r²SCAN single point with band energies (4 atoms, 720 k-points, bands at 1,356 k-points): 13 s on 16 vCPUs (Intel Xeon).", "BoltzTraP2, band interpolation and Boltzmann transport, 3 runs (4 atoms, 3 bands): from 6 s (208 irreducible k-points) to 11 s (1,356 irreducible k-points) on 4 vCPUs (AMD EPYC), summing to 23 s.", "Together these used 13 vCPU-minutes."]}}